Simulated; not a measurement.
{"formula": "YCo2Zn3", "space_group": "Imma", "property": "electric field gradients and quadrupole couplings", "method": {"name": "r²SCAN", "program": "dft", "known_error": "In our tests on 74 crystals, none a known magnet or with a U, 83 quadrupole couplings lay typically 10% from the measured ones, but small ones can be far off, and in four salts with nearly degenerate d orbitals Fe's Mössbauer splittings were mostly 1.6 to 3 times too large."}, "notes": ["The gradients are for atoms at rest. Vzz is the tensor's principal value of largest size. A coupling is the size of eQVzz/h, for the isotope's tabulated quadrupole moment Q (Stone, IAEA, INDC(NDS)-0833, 2021). A site's number counts its element's sites in the structure's order.", "The gradients are those of the magnetic state, whose order, uneven filling of the orbitals or slight distortion can give a site a gradient or an asymmetry that the structure's symmetry forbids. Where it makes a site's atoms differ, the largest is given. An NQR line leaves out the hyperfine field of that order, which would split it.", "The remaining notes are on the crystal's structure and ground state.", "r²SCAN puts the magnetic metals Cr, Fe and Co too low in energy beside many of their compounds, so one that has been made can seem unstable, most of all where that element is among its competing phases.", "r²SCAN can give a metal moments that are too large, or that the real one lacks, and can choose the wrong order."], "caution": "Some of these results are doubtful; see the notes after them.", "values": {"sites": {"Y": {"Vzz_1e21_V_per_m2": 10.3, "asymmetry": 0.24}, "Co": {"Vzz_1e21_V_per_m2": 2.45, "asymmetry": 0.62, "Vzz_axis": "towards a neighbouring Co", "isotope": "59Co", "quadrupole_coupling_size_MHz": 24.9, "highest_NQR_line_MHz": 5.11}, "Zn1": {"Vzz_1e21_V_per_m2": 4.81, "asymmetry": 0.92, "isotope": "67Zn", "quadrupole_coupling_size_MHz": 14.2, "highest_NQR_line_MHz": 3.8}, "Zn2": {"Vzz_1e21_V_per_m2": 5.83, "asymmetry": 0.98, "isotope": "67Zn", "quadrupole_coupling_size_MHz": 17.2, "highest_NQR_line_MHz": 4.57}}}, "structure": {"cell": {"a": 8.181, "b": 8.873, "c": 5.086}, "sites": [["Y", "4e", 0, 0.25, 0.7294], ["Co", "8h", 0, 0.0748, 0.2029], ["Zn", "4c", 0.25, 0.25, 0.25], ["Zn", "8f", 0.2651, 0, 0]], "relaxed_in": "r²SCAN", "starting_structure": "a calculated one from the Alexandria database"}, "ground_state": {"method": "r²SCAN", "program": "dft", "energy_above_hull_meV_per_atom": 83, "magnetic_order": "ferromagnetic", "kind_of_order_is_decided_in_this_method": false}, "notes_on_the_results": {"notes": ["By Löwdin's projections, Co's d orbitals hold 7.96 electrons, and dxy + dx²−y² − (dxz + dyz)/2 − dz² is +0.21, with z along the axis of Vzz. These counts move charge from anions to cations, so they compare only between sites with like neighbours, and to about 0.03 electron. A positive imbalance makes Vzz more positive, but uneven p orbitals, which aren't counted, often outweigh it.", "At Y, Zn1 and Zn2, a coarser mesh of k-points may change the gradient by up to a quarter, or by 0.04 × 10²¹ V/m² where it is small.", "Where the asymmetry is near 1, Vzz's sign and axis say little.", "The remaining notes are on the crystal's structure and ground state.", "The crystal's relaxation began in space group P6/mmm with 6 atoms in the primitive cell, and didn't keep that symmetry.", "The magnetic order is undecided, since an order that lay near or below parallel spins in rougher runs has no final run on this structure."]}, "run_times": {"this_property": ["r²SCAN single point with electric field gradients, 2 runs (24 atoms, spin-polarised): 2.6 min (240 k-points) and 5.9 min (512 k-points) on 16 vCPUs (AMD EPYC).", "r²SCAN single point (24 atoms, 432 k-points, spin-polarised): 4.4 min on 16 vCPUs (AMD EPYC).", "Together these used 3.4 vCPU-hours."]}}